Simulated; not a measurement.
{"formula": "SrCu3Hf4O12", "space_group": "Im-3", "property": "magnetocrystalline anisotropy and orbital moments", "method": {"name": "r²SCAN with spin–orbit coupling, by second variation with a local stand-in for r²SCAN's exchange–correlation kernel in the spins' response", "program": "dft", "known_error": "Our tests hardly cover such a crystal, and so don't give its error."}, "notes": ["In the calculated order, spins are opposed in all of the Cu–Cu pairs at 3.88 Å and in none at 5.49 Å. The real crystal's pattern can be another.", "The crystal and its order are cubic, so to second order in the coupling no direction is favoured. The fourth-order constant that is left isn't calculated.", "Orbital moments are means over a site's atoms, within atomic spheres, in second variation, and positive where parallel to the atom's spin.", "The finest k-mesh has 27 points, with 250 empty bands and a smearing of 0.05 eV.", "The remaining notes are on the crystal's structure and ground state.", "In our tests on ten oxides and oxychlorides of divalent Cu, the gap in r²SCAN with a U missed measured ones by 0.4 eV on average, and was from 1.0 too narrow to 0.4 too wide.", "r²SCAN+U can choose the wrong magnetic order, or give one to a crystal that really has none."], "caution": "Some of these results are doubtful; see the notes after them.", "structure": {"cell": {"a": 7.763}, "sites": [["Sr", "2a", 0, 0, 0], ["Cu", "6b", 0, 0.5, 0.5], ["Hf", "8c", 0.25, 0.25, 0.25], ["O", "24g", 0, 0.171, 0.3088]], "relaxed_in": "r²SCAN+U (U = 3 eV on Cu)", "starting_structure": "a calculated one from the Alexandria database"}, "values": {"anisotropy_constant_MJ_per_m3": null, "orbital_moments_μB": {"spins along a": {"Cu": 0.045}}}, "ground_state": {"method": "r²SCAN+U", "program": "dft", "energy_above_hull_meV_per_atom": 40, "magnetic_order": "antiferromagnetic"}, "notes_on_the_results": {"notes": ["These values may be far off, even in sign, since it is an insulator whose Cu has 5 of one spin's d orbitals, and 4 of the other's, over 80% full.", "Spin–orbit coupling is added to the collinear state by second variation. In r²SCAN the spin moments within atomic spheres are Cu ±0.67, O ±0.07 μB. This calculation leaves out the U, so its moments and gap differ from the ground state's. Without spin–orbit coupling, and on a rough k-mesh, the gap is about 1.7 eV."]}, "run_times": {"this_property": ["r²SCAN single point with force-theorem magnetic anisotropy (40 atoms, 3×3×3 k-mesh, spin-polarised): 68 s on 16 vCPUs (Intel Xeon)."]}}